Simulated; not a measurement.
{"formula": "Sr5AgIn4", "space_group": "P4/mmm", "property": "Bader charges", "method": {"name": "r²SCAN, with Bader's analysis of the density", "program": "our DFT code", "known_error": "In our tests on over 100 crystals, our DFT code's and VASP's mean charges of an element differed by 0.01 e in the median, and by about 0.3 e at most, in perchlorates, where our DFT code's match a calculation with all the electrons."}, "notes": ["A Bader charge is not an oxidation state: in a salt it's usually smaller, and in an alloy it also counts how the atoms share the space.", "Our own script averages the atoms' charges, and gives any maximum of the density on a bond between two like atoms of a non-metal or metalloid to those atoms.", "Electrons between the atoms, as in an electride, count as an atom's unless the density has a maximum there."], "values": {"mean_charges_e": {"Sr": 1.28, "Ag": -1.29, "In": -1.28}, "mean_basin_volumes_Å3": {"Sr": 21.9, "Ag": 40.0, "In": 44.4}}, "structure": {"cell": {"a": 4.021, "c": 20.227}, "sites": [["Sr", "1a", 0, 0, 0], ["Sr", "2g", 0, 0, 0.2022], ["Sr", "2g", 0, 0, 0.4047], ["Ag", "1d", 0.5, 0.5, 0.5], ["In", "2h", 0.5, 0.5, 0.1025], ["In", "2h", 0.5, 0.5, 0.3023]], "relaxed_in": "r²SCAN", "starting_structure": "a calculated one from the Alexandria database"}, "ground_state": {"method": "r²SCAN", "program": "our DFT code", "energy_above_hull_meV_per_atom": 37, "magnetic_order": "none"}, "run_times": {"this_property": ["Our DFT code, r²SCAN single point with Bader charges (10 atoms, 288 k-points): 28 s on 4 vCPUs (AMD EPYC)."]}}